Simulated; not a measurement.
{"material": "amorphous SiO₂/largely crystalline HfO₂ with an oxide layer of 75% Dy and 25% B", "family": "dipole layers between amorphous silica and largely crystalline hafnia", "design": {"dopant": "Dy", "codopant": "B", "share": 25}, "added_cations_1e14_per_cm2": {"B": 1.81, "Dy": 5.44}, "method": "Learned potentials made this structure. NEP89 quenched the two films, and PET-MAD relaxed them, and then, with every mass set to 25 u, melted the middle of the stack at 5000 K, held it at 3200 K for 4.5 ps, cooled it to 1400 K in 9 ps and then to 100 K, and relaxed it. r²SCAN in our DFT code at 500 eV (PAW, Γ point, dipole correction) then relaxed it for up to 12 steps, towards 0.12 eV/Å. Atoms tagged 0 stayed where the potentials put them, and those tagged 2 moved as one body. The undoped stacks' and crystalline oxides' values were calculated beforehand in our DFT code, with the same PAW files. A threshold shift is the vacuum step of a blank, which is the same stack with a layer of HfO₂, less this stack's. The learned potential is poor for open 4f shells, so it melted Y in place of Dy, and only the DFT relaxation tells the two apart. There Dy is trivalent, with its 4f electrons held in the core, so their levels are left out of the gap.", "check_against_measurements": "This method missed its check: for six elements, differences between mean shifts were 0.32 V off, where 0.25 was allowed and predicting no change gives 0.44. That supports a large change's direction, and not its size. The other quantities are unchecked. No measured shift was compared for B. Measured with Dy alone, in other stacks: about −0.25 V from a 1 nm cap, of which an unknown share reached the interface (Van Elshocht et al., Journal of Vacuum Science and Technology B 27, 209, 2009).", "limits": "There is no silicon channel, gate metal or fixed charge, and the layer was put at the interface by hand. The potentials have no explicit long-range electrostatics. PET-MAD's energies favour large dipoles more than r²SCAN's do, so it probably exaggerates differences between layers. The slab's free faces can set its gap. The melt's height is fixed by an assumed volume for each oxide, which the added thickness mostly repeats.", "note": "This is one small glass. Its step scatters from glass to glass by 0.6 to 1.2 V, depending on the layer, so only the mean of many is a prediction. A state's shares are as our DFT code divides it among the atoms, and another division would give other shares.", "caution": "Some of these results are doubtful; see the notes after them.", "zero_of_the_shifts": "The blank only adds HfO₂ to HfO₂, which should shift nothing, yet its vacuum step lies 0.26 ± 0.05 V from that of the stack with no layer, for an unknown cause. So the zero of these shifts is unsure by about that much, and those from the blank were mostly more negative than the measured ones. This layer's mean shift is negative from the blank and positive from the stack with no layer, so the calculation doesn't show which way it moves a threshold.", "threshold_shift_of_all_cells_V": {"mean": -0.259, "standard_error": 0.069, "cells": 128, "mean_from_the_stack_with_no_layer": 0.006}, "r2SCAN": {"vacuum_step_hafnia_less_silica_eV": -0.89, "slab_gap_eV": 3.946, "highest_filled_state_shares": {"O": 0.95, "Si": 0.0, "Hf": 0.03, "Dy": 0.01, "B": 0.0}, "lowest_empty_state_shares": {"O": 0.41, "Si": 0.0, "Hf": 0.59, "Dy": 0.0, "B": 0.0}, "threshold_shift_V": -0.654, "largest_force_left_eV_per_angstrom": 0.11, "dopants": {"B": {"effective_coordination_number": 2.94, "oxygen_bond_angstrom": 1.369, "share_of_its_oxygens_on_Si": 0.17, "share_of_its_oxygens_on_Hf": 0.83}, "Dy": {"effective_coordination_number": 5.52, "oxygen_bond_angstrom": 2.283, "share_of_its_oxygens_on_Si": 0.52, "share_of_its_oxygens_on_Hf": 0.56}}, "Si_O_Si_bridges": 41, "oxygens_on_one_Si": 15, "O_O_bonds": 0}, "structure_from_the_learned_potentials": {"cell_angstrom": [10.5, 10.5, 29.0], "elements": "O Si Si Si O O O Si O O O O O O O Si O O Si Si O O Si O O Si O O Si O Si O Si O Si O O O Si O O O O O Si Si O O O Si O O O O Si O O Si O O O O O Si O Si O Si Si Si O O O O O Hf O Hf O O Hf Hf Hf Hf Hf O O O Hf O O O O Hf O Hf O O O O O O O O O O O O O Hf O Hf Hf O Hf Hf O O O O Hf Hf O O O Hf O O Hf O Hf Hf Hf O O O Hf O O O O Hf O O O Dy O O O O O Dy Dy B Dy O O B Dy Dy O O O O", "tags": "11101010011010101100010010001110100001111110111101101010100001010011101011112111111121212122222122121222122212212221111121112221112222112212212111111111111111111111", "positions_angstrom": [[1.677, 7.251, 13.161], [7.452, 7.535, 11.835], [5.675, 5.125, 11.449], [6.634, 8.382, 7.415], [4.508, 2.28, 13.774], [3.826, 2.789, 8.73], [7.988, 6.98, 13.264], [9.465, 2.589, 8.183], [0.504, 2.255, 7.719], [0.402, 9.191, 11.989], [8.586, 7.665, 10.674], [0.215, 10.23, 7.676], [4.545, 9.442, 12.854], [9.564, 5.928, 5.996], [4.79, 10.225, 10.362], [0.152, 10.073, 6.041], [3.775, 7.851, 14.903], [6.098, 6.689, 11.432], [8.408, 1.641, 5.746], [4.251, 2.934, 7.19], [5.741, 6.997, 7.417], [2.798, 8.465, 11.08], [5.97, 5.375, 7.338], [7.142, 5.053, 6.274], [9.073, 5.359, 9.876], [5.689, 0.572, 6.008], [8.088, 7.968, 6.872], [10.138, 7.206, 8.306], [1.401, 7.955, 11.72], [1.266, 7.516, 15.67], [7.845, 4.325, 9.674], [8.391, 1.663, 7.381], [3.962, 3.204, 10.335], [6.766, 9.087, 8.857], [2.854, 0.858, 6.054], [1.548, 0.157, 5.382], [4.211, 0.313, 5.338], [1.189, 0.922, 9.873], [9.739, 6.833, 9.864], [7.078, 4.326, 11.1], [2.956, 6.552, 18.151], [0.617, 4.241, 16.96], [2.506, 2.874, 11.034], [4.683, 4.481, 6.891], [2.421, 7.012, 14.625], [6.037, 9.979, 13.054], [6.946, 9.083, 12.016], [8.569, 2.788, 9.601], [3.076, 2.492, 6.129], [5.773, 2.608, 12.826], [5.435, 4.482, 12.935], [6.43, 4.784, 8.774], [0.619, 6.931, 10.715], [9.149, 4.119, 7.786], [9.863, 4.245, 15.955], [2.651, 0.53, 7.664], [6.451, 9.808, 14.602], [9.586, 7.378, 6.772], [9.504, 0.503, 5.348], [8.792, 3.213, 5.347], [6.974, 1.133, 5.157], [5.191, 2.488, 11.179], [6.045, 9.573, 6.502], [3.752, 9.749, 11.441], [5.433, 1.809, 7.045], [8.686, 4.574, 6.292], [2.769, 0.44, 11.924], [1.719, 1.461, 11.319], [9.944, 10.498, 12.214], [1.196, 0.878, 8.298], [0.412, 1.378, 12.275], [10.424, 8.464, 5.875], [6.297, 1.41, 18.2], [3.21, 9.352, 18.42], [7.962, 1.91, 20.156], [3.465, 3.565, 14.823], [10.024, 1.25, 22.027], [1.35, 3.086, 18.511], [9.6, 5.532, 14.99], [8.524, 4.527, 19.512], [4.633, 2.537, 18.358], [9.99, 5.826, 19.963], [9.838, 0.292, 17.795], [6.63, 0.368, 19.903], [6.524, 5.029, 23.416], [1.289, 7.146, 20.207], [4.775, 8.981, 23.78], [6.734, 6.523, 18.266], [4.775, 7.613, 22.31], [1.061, 4.616, 19.755], [3.019, 3.778, 21.83], [6.523, 6.496, 22.021], [10.027, 3.778, 21.833], [10.023, 5.027, 23.419], [3.021, 1.249, 22.025], [7.975, 2.826, 18.298], [4.771, 3.731, 23.781], [1.276, 8.977, 23.782], [6.46, 0.981, 12.607], [10.022, 6.497, 22.026], [4.805, 6.17, 20.199], [1.276, 3.73, 23.793], [1.273, 0.92, 23.842], [8.273, 0.924, 23.841], [10.066, 2.797, 15.058], [8.27, 6.175, 23.84], [6.53, 3.776, 21.833], [4.774, 0.922, 23.834], [8.328, 4.033, 16.549], [4.774, 2.363, 22.309], [6.531, 9.026, 21.827], [8.234, 7.909, 18.046], [1.273, 7.612, 22.307], [1.272, 6.174, 23.84], [8.274, 7.614, 22.308], [2.836, 5.714, 19.945], [8.31, 1.256, 16.837], [3.36, 4.058, 18.85], [9.92, 6.804, 18.246], [9.999, 2.281, 18.445], [10.024, 10.274, 23.413], [2.574, 0.377, 19.793], [5.145, 8.457, 17.328], [1.472, 1.992, 20.252], [3.025, 6.498, 22.025], [6.526, 10.277, 23.412], [10.026, 9.026, 21.826], [8.136, 9.776, 18.894], [6.752, 5.544, 19.995], [8.24, 7.074, 20.246], [1.273, 2.365, 22.316], [8.276, 2.367, 22.314], [3.023, 10.274, 23.412], [8.279, 3.732, 23.791], [0.874, 10.098, 19.038], [7.141, 2.979, 13.78], [3.022, 5.026, 23.417], [6.527, 1.248, 22.022], [4.501, 3.535, 16.485], [4.775, 6.174, 23.843], [8.277, 8.98, 23.783], [5.674, 8.091, 15.507], [3.023, 9.026, 21.825], [5.741, 6.077, 15.51], [2.827, 1.574, 18.15], [4.83, 5.626, 17.459], [5.271, 9.411, 19.491], [8.879, 0.223, 11.066], [7.726, 7.811, 16.062], [4.352, 4.792, 10.538], [2.797, 5.427, 14.722], [6.901, 0.182, 10.178], [1.358, 8.066, 17.903], [0.695, 1.999, 15.453], [9.647, 7.894, 14.892], [4.694, 1.58, 20.204], [9.841, 8.966, 16.918], [4.538, 9.058, 18.414], [7.373, 5.106, 14.51], [8.187, 1.264, 14.736], [9.35, 10.204, 13.73], [6.099, 3.998, 18.711], [0.489, 0.901, 16.196], [1.929, 2.433, 15.108]]}, "structure_after_r2SCAN": {"cell_angstrom": [10.5, 10.5, 29.0], "elements": "O Si Si Si O O O Si O O O O O O O Si O O Si Si O O Si O O Si O O Si O Si O Si O Si O O O Si O O O O O Si Si O O O Si O O O O Si O O Si O O O O O Si O Si O Si Si Si O O O O O Hf O Hf O O Hf Hf Hf Hf Hf O O O Hf O O O O Hf O Hf O O O O O O O O O O O O O Hf O Hf Hf O Hf Hf O O O O Hf Hf O O O Hf O O Hf O Hf Hf Hf O O O Hf O O O O Hf O O O Dy O O O O O Dy Dy B Dy O O B Dy Dy O O O O", "tags": "11101010011010101100010010001110100001111110111101101010100001010011101011112111111121212122222122121222122212212221111121112221112222112212212111111111111111111111", "positions_angstrom": [[1.006, 7.265, 13.226], [7.28, 7.538, 11.699], [5.592, 5.13, 11.326], [6.634, 8.382, 7.415], [4.123, 2.441, 13.638], [3.826, 2.789, 8.73], [7.666, 6.964, 13.155], [9.465, 2.589, 8.183], [0.504, 2.255, 7.719], [0.206, 9.276, 11.742], [8.485, 7.673, 10.616], [0.215, 10.23, 7.676], [4.467, 9.275, 13.068], [9.564, 5.928, 5.996], [4.639, 10.048, 10.575], [0.152, 10.073, 6.041], [3.112, 7.845, 14.842], [5.968, 6.701, 11.185], [8.408, 1.641, 5.746], [4.251, 2.934, 7.19], [5.741, 6.997, 7.417], [2.649, 8.317, 11.385], [5.97, 5.375, 7.338], [7.142, 5.053, 6.274], [9.012, 5.36, 9.864], [5.689, 0.572, 6.008], [8.088, 7.968, 6.872], [10.138, 7.206, 8.306], [1.114, 7.955, 11.76], [0.645, 7.433, 15.695], [7.816, 4.299, 9.684], [8.391, 1.663, 7.381], [3.876, 3.177, 10.324], [6.766, 9.087, 8.857], [2.854, 0.858, 6.054], [1.548, 0.157, 5.382], [4.211, 0.313, 5.338], [1.226, 0.837, 9.87], [9.652, 6.832, 9.834], [7.003, 4.303, 11.081], [2.302, 6.533, 18.028], [0.109, 4.168, 16.843], [2.444, 2.793, 11.036], [4.683, 4.481, 6.891], [1.791, 6.955, 14.649], [5.961, 9.924, 13.066], [6.8, 9.098, 11.927], [8.573, 2.793, 9.596], [3.076, 2.492, 6.129], [5.512, 2.671, 12.842], [5.29, 4.566, 12.819], [6.43, 4.784, 8.774], [0.513, 6.903, 10.69], [9.149, 4.119, 7.786], [9.357, 4.216, 15.843], [2.651, 0.53, 7.664], [6.408, 9.678, 14.587], [9.586, 7.378, 6.772], [9.504, 0.503, 5.348], [8.792, 3.213, 5.347], [6.974, 1.133, 5.157], [5.105, 2.46, 11.16], [6.045, 9.573, 6.502], [3.589, 9.611, 11.662], [5.433, 1.809, 7.045], [8.686, 4.574, 6.292], [2.641, 0.358, 12.074], [1.65, 1.382, 11.346], [9.747, 10.543, 12.129], [1.196, 0.878, 8.298], [0.274, 1.379, 12.196], [10.424, 8.464, 5.875], [5.613, 1.366, 18.068], [2.568, 9.305, 18.209], [7.271, 1.829, 20.012], [2.849, 3.489, 14.689], [9.293, 1.115, 21.89], [0.693, 3.009, 18.423], [9.134, 5.505, 14.894], [7.801, 4.475, 19.389], [3.954, 2.493, 18.215], [9.277, 5.759, 19.811], [9.143, 0.234, 17.763], [5.932, 0.302, 19.748], [5.793, 4.894, 23.278], [0.565, 7.075, 20.058], [4.044, 8.846, 23.643], [5.962, 6.508, 18.125], [4.045, 7.478, 22.172], [0.355, 4.546, 19.653], [2.289, 3.644, 21.692], [5.793, 6.362, 21.884], [9.296, 3.644, 21.695], [9.293, 4.893, 23.281], [2.291, 1.115, 21.887], [7.308, 2.793, 18.166], [4.04, 3.597, 23.643], [0.546, 8.843, 23.644], [6.196, 0.973, 12.716], [9.292, 6.363, 21.888], [4.086, 6.122, 20.106], [0.545, 3.596, 23.655], [0.542, 0.786, 23.705], [7.543, 0.789, 23.704], [9.587, 2.791, 14.932], [7.539, 6.041, 23.702], [5.8, 3.642, 21.695], [4.044, 0.787, 23.697], [7.831, 4.029, 16.467], [4.044, 2.228, 22.171], [5.8, 8.891, 21.689], [7.528, 7.826, 17.867], [0.542, 7.478, 22.17], [0.542, 6.039, 23.702], [7.544, 7.48, 22.17], [2.138, 5.66, 19.789], [7.666, 1.244, 16.754], [2.682, 4.012, 18.724], [9.204, 6.732, 18.091], [9.328, 2.244, 18.366], [9.293, 10.14, 23.275], [1.953, 0.315, 19.648], [4.584, 8.58, 17.058], [0.796, 1.871, 20.126], [2.295, 6.364, 21.888], [5.795, 10.143, 23.274], [9.295, 8.892, 21.688], [7.457, 9.714, 18.752], [6.019, 5.504, 19.831], [7.521, 6.999, 20.095], [0.542, 2.23, 22.179], [7.545, 2.232, 22.177], [2.292, 10.139, 23.274], [7.548, 3.598, 23.654], [0.224, 10.032, 18.918], [6.795, 3.002, 13.856], [2.292, 4.892, 23.279], [5.797, 1.114, 21.884], [3.833, 3.473, 16.354], [4.045, 6.04, 23.705], [7.546, 8.846, 23.645], [5.052, 8.098, 15.245], [2.292, 8.891, 21.687], [5.071, 6.103, 15.33], [2.163, 1.521, 18.009], [4.113, 5.584, 17.242], [4.615, 9.341, 19.291], [8.648, 0.334, 11.023], [7.149, 7.505, 15.893], [4.256, 4.761, 10.451], [2.209, 5.373, 14.703], [6.684, 0.2, 10.179], [0.67, 8.033, 17.849], [0.153, 1.925, 15.372], [9.112, 7.879, 14.81], [3.968, 1.486, 20.057], [9.142, 8.953, 16.802], [3.906, 9.048, 18.176], [6.9, 5.202, 14.53], [7.871, 1.226, 14.66], [9.134, 10.188, 13.61], [5.403, 3.972, 18.533], [-0.183, 0.87, 16.129], [1.412, 2.243, 14.98]]}, "notes_on_the_results": {"known_limit": "Where our DFT code holds a lanthanide's 4f shell in the core, it uses pslibrary's PAW files with an added f projector. That projector was set by agreement with VASP, so a repeat in VASP isn't wholly independent. "}, "run_times": ["melt and quench of 2 cells with the learned potential PET-MAD, 64 runs (164 atoms): 3,274 to 5,510 s each on 4 vCPUs (AMD EPYC).", "r²SCAN relaxation in our DFT code, 128 runs (164 atoms): 138 to 979 s each on 16 vCPUs (AMD EPYC, Intel Xeon).", "HSE06 single point in our DFT code, 4 runs (164 atoms): 504 to 807 s each on 16 vCPUs (AMD EPYC)."]}